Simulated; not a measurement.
{"formula": "CaPd2Sn2", "space_group": "C2/m", "property": "Mössbauer parameters", "of": {"nucleus": "119Sn"}, "method": {"name": "r²SCAN", "program": "dft", "known_error": "In our tests its isomer shifts missed 27 measured ones by 0.12 mm/s on average, and its splittings were typically a quarter off, and too large for tin(II)."}, "notes": ["The parameters are for atoms at rest. Velocities are for the γ ray of 23.87 keV. The splitting has the sign of eQVzz, for the excited level's tabulated quadrupole moment Q of −132 mb (Stone, IAEA, INDC(NDS)-0833, 2021).", "The isomer shift is against CaSnO₃ or SnO₂, from the density at the nucleus by a straight line that is fitted to the measured shifts of 27 sites. How well it ranks similar crystals hasn't been tested.", "Spin–orbit coupling is left out, which can move the gradients at and beside Sn. In our tests it moved some heavy elements' by next to nothing, and Bi's in Bi₂Se₃ by over half."], "caution": "The crystal's structure or ground state is in some doubt; see the notes after the results.", "structure": {"cell": {"a": 6.28, "b": 7.186, "c": 5.66, "beta": 116.5}, "sites": [["Ca", "2a", 0, 0, 0], ["Pd", "4h", 0, 0.202, 0.5], ["Sn", "4i", 0.392, 0, 0.7118]], "relaxed_in": "r²SCAN", "starting_structure": "a calculated one from the Alexandria database"}, "values": {"sites": {"Sn": {"isomer_shift_mm_per_s": 1.89, "quadrupole_splitting_mm_per_s": -1.24, "Vzz_1e21_V_per_m2": 14.9, "asymmetry": 0, "Vzz_axis": "along c"}}}, "ground_state": {"method": "r²SCAN", "program": "dft", "energy_above_hull_meV_per_atom": 17, "magnetic_order": "none"}, "notes_on_the_results": {"notes": ["By Löwdin's projections, Sn's valence shell holds 1.42 s and 2.88 p electrons, of which the p orbital along the axis of Vzz holds 0.84 electrons, and the two across it 1.02 each on average. These counts move charge from anions to cations, so they compare only between sites with like neighbours, and to about 0.03 electron. In our tests an imbalance of under 0.2 electron followed the gradient poorly. In a few test crystals an s electron was worth about +3.6 mm/s of shift, and a p electron −0.4.", "The remaining notes are on the crystal's structure and ground state.", "Another structure of this formula, one from Alexandria in space group P4/nmm, lies 5 meV per atom below the crystal."]}, "run_times": {"this_property": ["r²SCAN single point with electric field gradients, 2 runs (5 atoms): 9 s (1,690 k-points) and 31 s (3,757 k-points) on 16 vCPUs.", "r²SCAN single point (5 atoms, 864 k-points): 39 s on 4 vCPUs (Intel Xeon).", "Together these used 13 vCPU-minutes."]}}